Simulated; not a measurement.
{"formula": "IrCl6F2", "space_group": "P2_1/c", "property": "magnetic ground state among collinear orders", "method": {"name": "r²SCAN+rVV10", "program": "The DFT code, and the DFT code for spin–orbit coupling, in r²SCAN's locally collinear form", "known_error": "On insulators without a U in our tests, it told rightly whether a magnet has a net moment or is an antiferromagnet in 124 of 135, missed measured ordered moments by 0.4 μB on average, and gave an order to 9 of 22 that really have none. Its competing phases and elements may have used any of our builds. Put on one zero, their energies agreed within 0.13 meV per atom in nine of ten, but about one magnetic run in fifty ended in another state."}, "notes": ["The moments are spins alone, and a site's is that within a sphere whose radius is about 0.4 of its atom's shortest bond. That holds only a third to three quarters of a 4d or 5d ion's spin.", "The values with spin–orbit coupling rest on a further run, with no atom moved and the spins started along c. All the others leave it out.", "DFT overbinds the Cl₃⁻ ion. In our test of the free ion, Cl⁻ and Cl₂ bind by 1.07 eV in CCSD(T), but by 1.50 in r²SCAN and 1.29 in HSE06. So a crystal that holds it can seem more stable than it is, by about that difference for each ion. In our tests on three salts of Br₃⁻ and I₃⁻, which are measured from the solid halogens, r²SCAN and HSE06 differed by under 0.1 eV, against 0.6 to 0.7 for those of F₃⁻.", "Without a U, the gap in r²SCAN+rVV10 of a compound with moments on an open d shell can be several times too narrow.", "The magnetic orders were compared without spin–orbit coupling, which is strong on Ir, and can change which is lowest."], "caution": "Some of these results are doubtful; see the notes after them.", "structure": {"cell": {"a": 6.623, "b": 6.679, "c": 9.296, "beta": 109.33}, "sites": [["Ir", "2a", 0, 0, 0], ["Cl", "4e", 0.1828, 0.1992, 0.5231], ["Cl", "4e", 0.2972, 0.6833, 0.5032], ["Cl", "4e", 0.4263, 0.1813, 0.7473], ["F", "4e", 0.075, 0.5263, 0.7164]], "relaxed_in": "r²SCAN+rVV10", "starting_structure": "a calculated one from the Alexandria database"}, "values": {"magnetic_order": "antiferromagnetic", "kind_of_order_is_decided_in_this_method": false, "net_moment_μB_per_formula_unit": 0.0, "site_moments_μB": {"Ir": [0.44, -0.44], "F": [0.11, -0.11]}, "with_spin_orbit": {"sizes_of_spin_moments_μB": {"Ir": 0.27}}, "without_it_on_the_same_k_points": {"sizes_of_spin_moments_μB": {"Ir": 0.44}}, "list_of_orders": [{"order": "the ground state's order (spins opposed in all of the Ir–Ir pairs at 5.72 Å, all at 6.62 Å and none at 6.68 Å)", "energy_meV_per_magnetic_atom": -0.4}, {"order": "parallel spins", "energy_meV_per_magnetic_atom": 0}, {"order": "spins opposed in half of the Ir–Ir pairs at 5.72 Å, all at 6.62 Å and all at 6.68 Å", "energy_meV_per_magnetic_atom": 2.3}, {"order": "spins opposed in half of the Ir–Ir pairs at 5.72 Å, all at 6.62 Å and none at 6.68 Å", "energy_meV_per_magnetic_atom": 2.5}]}, "ground_state": {"method": "r²SCAN+rVV10", "program": "The DFT code, and the DFT code for spin–orbit coupling, in r²SCAN's locally collinear form", "energy_above_hull_meV_per_atom": 54}, "notes_on_the_results": {"notes": ["By their coarse meshes of k-points, the list's energies can be several meV off.", "The magnetic order is undecided, since the lowest states are too close to rank with confidence. One of them has a net moment of 1.0 μB per formula unit, and the values are for another. Spins are opposed in all of the Ir–Ir pairs at 5.72 Å and in all at 6.62 Å. The spins form alternating (1 0 −2) layers, 4.3 Å apart.", "This is the lowest state found from 15 collinear starts. The list's distances and energies, per Ir, are from rougher runs with fewer k-points, on the structure relaxed from parallel spins. With the full k-points, and relaxed only where that promised a gain, this state lies 0.4 meV per Ir below parallel spins. Relaxing this order promised next to no gain, so its structure is the one to which the parallel start relaxed. The gap depends on the order: in r²SCAN+rVV10 and on the same k-points, another state, with a net moment of 1.0 μB per formula unit, has a gap that is 0.09 eV narrower. The list leaves out further states, from +2.5 up.", "The two runs' gaps are 0.48 eV with the coupling and 0.42 eV without it, and the gap that is given adds that change to the ground state's own. With the coupling, single spins ended up to 66° from their starting order and axis, so its changes include that.", "With spin–orbit coupling, Ir's spin density can point many ways within each atom, and r²SCAN has no unique form for that. The run with it takes the locally collinear form, which follows the spin's direction at each point. The gap and Ir's spin can depend strongly on that choice, and on the code. The projected form, which is the DFT code's default and takes only the spin along one axis, tends to give narrower gaps, and the multicollinear form wider ones. None is known to be the most accurate.", "The integral of the spin density's size, whatever its direction, is 1.06 μB per formula unit with the coupling and 1.12 without it."]}}